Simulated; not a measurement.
{"property": "capture of carriers at a defect's level", "host": "zinc-blende ZnTe", "formula": "ZnTe", "space_group": "F-43m", "defect": "Sn on a site of Zn", "symbol": "Sn_Zn", "level": "(+1/0)", "series": ["Capture at the levels of Sn_Zn in zinc-blende ZnTe", "Capture at the (+1/0) level of Sn_Zn in zinc-blende ZnTe, alone and with a neighbouring defect", "Capture at the (+1/0) level of defects on a site of Zn in zinc-blende ZnTe", "Capture at the (+1/0) level of Sn on a cation's site, in several hosts"], "method": "Every value is calculated by DFT, and not measured, in our plane-wave PAW DFT code. Each is under its method's name: the screened hybrid HSE06; DD-r²SCAN, which is r²SCAN with a share of 1/ε∞ = 0.127 of unscreened exact exchange; the middle-range hybrid HISS; or plain r²SCAN, whose gap is too narrow. The cell has 216 sites, on r²SCAN's lattice, with one mean-value k-point and smooth cutoffs centred on 330 eV (HSE06 and HISS) and 540 eV (DD-r²SCAN and r²SCAN). The defect's runs and the band edges take large frozen cores for Te. Each charge's start came from a search of many sites, shapes and spins in r²SCAN and HSE06. HSE06 relaxed those starts. To find two states that a downhill path joins, one charge's structure is then given the other charge and relaxed. Each method relaxed both states at those spins, and followed each along the line through the minima, with closed shells kept unpolarised. Lower electronic states were searched for at both minima's structures, and not at the other points. The points take a looser SCF tolerance than the default, which moved a test's energy by under 0.2 meV. Where the carrier leaves its orbital on the defect, the difference of the two curves is extended as a straight line. Levels have Kumagai and Oba's correction (Phys. Rev. B 89, 195205), and count from that method's own band edges. The ions beyond the cell are added, as a second vibration that a point charge displaces, to the relaxation energies, Huang–Rhys factors, light, barriers and cross-sections. Cross-sections follow Alkauskas, Yan and Van de Walle (Phys. Rev. B 90, 075202), on each method's anharmonic curves. All take HSE06's electron–phonon coupling with the bands within 26 meV of the edge, uncorrected for the cell's charge, and a point charge's Sommerfeld factor at HSE06's harmonic mean mass. That analysis is by our own code. There is no spin–orbit coupling, dispersion term, vibrational entropy or narrowing of the gap by vibrations.", "lab_check": {"result": "This kind missed most of the marks that were set before it was compared with measurements. Only its levels passed. The figures are HSE06's, mostly for Si, Ge and GaN, and no gate oxide or silicon nitride was checked.", "levels": "Passed in HSE06 and DD-r²SCAN, and missed in the other two. 55 of 57 were found, and missed by 0.13 eV on average (10% of the gap), and by up to 0.67. DD-r²SCAN's missed by 0.13, HISS's by 0.18 and r²SCAN's by 0.28. Differences within a host missed by 0.14 eV, which is 90% of their mean size, though those over 0.2 eV had the right sign in 93% of pairs. The only three in oxides (Ga₂O₃ and ZnO) were all about 0.4 eV too shallow (34 to 71% of their depth). HSE06's gaps of GaN and AlN are 8% too narrow, and the other hybrids' 5 to 16% too wide. Oxides' gaps may be further off.", "relaxation_energies": "Missed. 20 were too large by 0.17 eV on average (53% of the measured mean), as an offset and not a factor, and the other hybrids' were larger still. In GaN about 0.07 eV of that comes from how the measured ones are defined. Changes within a host were good to 28%, and those over 0.1 eV had the right sign in 96% of pairs. Ten phonon energies were 37% too low, largely as they leave out the ions beyond the cell.", "light": "Missed. All 16 energies were too low, by 0.45 eV on average (17%; DD-r²SCAN's missed by 12% and HISS's by 11%) and by up to 1.3 in ZnO, though changes over 0.2 eV within a host all had the right sign. Ten widths in GaN were within 11% on average, but their order was unreliable.", "cross_sections": "Missed badly. 30 of 44 got a value. The 16 that release under three times their relaxation energy were off by a median factor of 10, and by up to 10⁵. The other 14 were off by a median factor of about 6,000, and by up to 10¹⁰ or more, nearly all too low, as were all 7 at attractive centres.", "barriers": "Missed. The cross-sections' own had a value for only 11, which missed by 0.02 eV on average, or as much as their size. Of the 16 classical barriers on the curves, 8 were under 0.1 eV, and the rest were 0.12 to 2.3 eV. So a high barrier or a small cross-section here doesn't show that the real capture is slow."}, "known_error": "A random sample, of 69 levels of 25 defects, was repeated in HSE06 in a cell about twice as large, at one k-point. In gaps over 2 eV the levels moved by 0.3% of the gap on average, the relaxation energies by 1.5% of their mean and the barriers by 5% of theirs. In narrower gaps those were 1.3%, 7% and 27%, the last mostly in a few cases. Cross-sections typically moved under twofold, but at worst by over 10⁵ (in Ge). By the later, fuller set of those repeats, about one in nine distances between the minima, and one in seven Huang–Rhys factors, moved by 10% or more. Searching 26 crossings in all coordinates changed their barriers by about 20% of their mean, and lowered 5 by over 0.1 eV. In a small cell, VASP's HSE06 repeated 172 sums of the two relaxation energies to 0.3% of their mean in the wider gaps, and to 0.5% in the narrower. In one more it ended in another electronic state, and was 55% higher. A barrier that rests on an extended curve is rough. Searching 47 defects again, with three times the random moves, found a state that was over 0.1 eV lower at 5 of their 154 stable charges (3%), all in oxides.", "definitions": "Q is the mass-weighted distance along the straight line from the higher charge's minimum (x = 0) to the lower's (x = 1). A charge's relaxation energy is its energy at the other's structure above its own minimum. Its phonon energy is from the cell's curvature along Q about that minimum, and its Huang–Rhys factor counts the phonons in its relaxation. A barrier on the curves is the least classical energy at which the two states meet, with the carrier at its band's edge. Tunnelling or a crossing off the line can make a real activation energy far lower, and a repulsive centre's field adds to it. Marcus's is (released − λ)²/4λ, for the mean relaxation energy λ, where the two are within twofold. A capture is inverted if it releases more than the final charge's relaxation energy. Light's energies are vertical ones, between the level and that band's edge. They're given where they lie in the gap and both charges keep the carrier on the defect, and don't show that it glows. A width is at half height, for a Gaussian. It takes one vibration along the line for all those in the cell, and so is narrower than they would give wherever soft and stiff ones both take part. A cross-section is for direct capture by many phonons alone, into one final structure, and is the coefficient over √(3kT/m), with the density-of-states mass. It leaves out capture through excited or hydrogen-like states, other vibrations, Auger capture and light, so a real one can be far larger. The carrier is taken to be in its band, though many oxides trap holes by themselves. A host's atom between the sites, with an empty site beside it, has sometimes just swung aside by about 1 Å, with its bonds whole. A small v is a vacancy.", "band_gap_eV": {"HSE06": 2.24, "DD-r²SCAN": 2.49, "HISS": 2.63, "r²SCAN": 1.8}, "level_above_valence_band_eV": {"HSE06": 1.05, "DD-r²SCAN": 1.15, "HISS": 1.23, "r²SCAN": 0.8}, "distance_between_the_minima_u½Å": {"HSE06": 3.57, "DD-r²SCAN": 3.48, "HISS": 3.4, "r²SCAN": 3.26}, "longest_move_of_an_atom_Å": {"HSE06": 0.14, "DD-r²SCAN": 0.14, "HISS": 0.14, "r²SCAN": 0.13}, "part_of_each_relaxation_energy_from_ions_beyond_the_cell_eV": 0.04, "states": [{"charge": 1, "net_spin_μB": 1, "structure_in_HSE06": "One Sn lies on a 4-fold site of Zn, with 4 Te at 2.89 Å.", "relaxation_energy_eV": {"HSE06": 0.26, "DD-r²SCAN": 0.26, "HISS": 0.29, "r²SCAN": 0.23}, "phonon_energy_meV": {"HSE06": 12, "DD-r²SCAN": 13, "HISS": 14, "r²SCAN": 13}, "Huang_Rhys_factor": {"HSE06": 20.0, "DD-r²SCAN": 19.0, "HISS": 20.0, "r²SCAN": 17.0}}, {"charge": 0, "net_spin_μB": 0, "structure_in_HSE06": "One Sn lies on a 4-fold site of Zn, with 4 Te at 2.99 to 3.01 Å.", "relaxation_energy_eV": {"HSE06": 0.28, "DD-r²SCAN": 0.28, "HISS": 0.31, "r²SCAN": 0.25}, "phonon_energy_meV": {"HSE06": 12, "DD-r²SCAN": 13, "HISS": 14, "r²SCAN": 13}, "Huang_Rhys_factor": {"HSE06": 21.0, "DD-r²SCAN": 20.0, "HISS": 21.0, "r²SCAN": 18.0}}], "electron_capture": {"reaction": "Sn_Zn(+1) + e⁻ → Sn_Zn(0)", "centre": "attractive", "energy_released_eV": {"HSE06": 1.19, "DD-r²SCAN": 1.34, "HISS": 1.4, "r²SCAN": 1.01}, "Marcus's_barrier_eV": {"HSE06": 0.79, "DD-r²SCAN": 1.05, "HISS": 1.01, "r²SCAN": 0.62}, "emitted_light_eV": {"HSE06": 0.92, "DD-r²SCAN": 1.06, "HISS": 1.09, "r²SCAN": 0.76}, "its_width_at_0_K_eV": {"HSE06": 0.15, "DD-r²SCAN": 0.15, "HISS": 0.17, "r²SCAN": 0.14}, "absorbed_light_that_frees_the_carrier_eV": {"HSE06": 1.45, "DD-r²SCAN": 1.6, "HISS": 1.68, "r²SCAN": 1.24}, "doubts_on_the_cross_section": "In HSE06 the capture releases over three times its relaxation energy, where one vibration gives far too little, and other routes usually take over. An attractive centre often captures much faster through its hydrogen-like states.", "direct_multiphonon_cross_section_at_300_K_cm²": {"HSE06": 4.3e-24, "DD-r²SCAN": "under 1e-24", "HISS": "under 1e-24", "r²SCAN": 1.4e-21}, "in_HSE06": {"coupling_eV_per_u½Å": 0.015, "coupling_taken_at": "Sn_Zn(0)", "Sommerfeld_factor_at_300_K": 5.4, "coefficient_at_300_K_cm³_per_s": 1.5e-16, "cross_section_cm²": {"150 K": "under 1e-24", "450 K": 2.8e-21}}}, "hole_capture": {"reaction": "Sn_Zn(0) + h⁺ → Sn_Zn(+1)", "centre": "neutral", "energy_released_eV": {"HSE06": 1.05, "DD-r²SCAN": 1.15, "HISS": 1.23, "r²SCAN": 0.8}, "Marcus's_barrier_eV": {"HSE06": 0.57, "DD-r²SCAN": 0.72, "HISS": 0.74, "r²SCAN": 0.32}, "emitted_light_eV": {"HSE06": 0.79, "DD-r²SCAN": 0.89, "HISS": 0.95, "r²SCAN": 0.56}, "its_width_at_0_K_eV": {"HSE06": 0.14, "DD-r²SCAN": 0.14, "HISS": 0.15, "r²SCAN": 0.13}, "absorbed_light_that_frees_the_carrier_eV": {"HSE06": 1.33, "DD-r²SCAN": 1.43, "HISS": 1.54, "r²SCAN": 1.04}, "doubts_on_the_cross_section": "In HSE06 the capture releases over three times its relaxation energy, where one vibration gives far too little, and other routes usually take over.", "direct_multiphonon_cross_section_at_300_K_cm²": {"HSE06": "under 1e-24", "DD-r²SCAN": "under 1e-24", "HISS": "under 1e-24", "r²SCAN": 1.1e-21}, "in_HSE06": {"coupling_eV_per_u½Å": 0.0014, "coupling_taken_at": "Sn_Zn(+1)", "Sommerfeld_factor_at_300_K": 1.0}}, "agreement_between_methods": {"the_level_lies": {"in the gap's lower half": "HSE06, DD-r²SCAN, HISS and r²SCAN"}, "the_lower_barrier_on_the_curves_is": {"neither, within 0.05 eV or both too high": "HSE06 and DD-r²SCAN", "the electron's": "HISS", "the hole's": "r²SCAN"}, "the_electron's_capture_is": {"inverted": "HSE06, DD-r²SCAN, HISS and r²SCAN"}, "the_hole's_capture_is": {"inverted": "HSE06, DD-r²SCAN, HISS and r²SCAN"}, "range_of_λ_among_the_hybrids_as_percent_of_its_mean": 10}, "atoms_in_HSE06": {"orbital_that_takes_the_carrier": "By Löwdin's projections at x = 0.5 and one k-point, which can make like atoms differ, it has 23% on Sn1 (mostly s), 16% on Te4 (mostly p), 16% on Te2 (mostly p), 16% on Te3 (mostly p) and 13% on Te1 (mostly p), and 3% on the half of the atoms that is furthest from the defect.", "bonds_and_near_distances_that_change_most_Å_from_+1_to_0": ["Te4–Sn1 2.892 → 3.005", "Te2–Sn1 2.892 → 3.005", "Te3–Sn1 2.892 → 3.005", "Te1–Sn1 2.890 → 2.989", "Zn1–Te4 2.676 → 2.625", "Te2–Zn2 2.676 → 2.625"], "columns": "atom | place at x = 0, in Å from the defect's middle | move to x = 1, in Å | moments at x = 0 and 1, in μB | Bader charges likewise", "nearest_atoms": ["Sn1 | 0.00 0.00 0.00 | 0.05 -0.05 0.05 | 0.15 0.00 | 0.78 0.74", "Te1 | -1.67 1.67 -1.67 | -0.01 0.01 -0.01 | 0.16 0.00 | -0.60 -0.67", "Te2 | 1.67 -1.67 -1.68 | 0.07 -0.07 -0.10 | 0.16 0.00 | -0.59 -0.68", "Te3 | 1.67 1.68 1.67 | 0.07 0.10 0.07 | 0.17 0.00 | -0.59 -0.68", "Te4 | -1.68 -1.67 1.67 | -0.10 -0.07 0.07 | 0.17 0.00 | -0.59 -0.68", "Zn1 | -3.13 0.04 3.12 | -0.01 -0.03 0.01 | 0.00 0.00 | 0.64 0.64", "Zn2 | 3.12 0.04 -3.13 | 0.01 -0.03 -0.01 | 0.00 0.00 | 0.64 0.64"]}, "curves_in_HSE06": {"columns": "x | Q in u½Å | the cell's energy in eV above its own minimum, of Sn_Zn(+1) | of Sn_Zn(0). Brackets mark a point that the curve leaves out, as one charge's electrons are changing their state there or before it, and a dash one that wasn't obtained.", "points": ["-3.12 | -11.12 | 2.611 | (4.078)", "-2.33 | -8.30 | 1.412 | 2.710", "-1.56 | -5.55 | 0.612 | 1.608", "-0.78 | -2.77 | 0.147 | 0.771", "0.00 | 0.00 | 0.000 | 0.241", "0.25 | 0.89 | 0.015 | 0.135", "0.50 | 1.78 | 0.058 | 0.060", "0.75 | 2.67 | 0.129 | 0.015", "1.00 | 3.57 | 0.226 | 0.000", "1.77 | 6.30 | 0.678 | 0.135", "2.63 | 9.36 | 1.433 | 0.586", "3.55 | 12.65 | 2.486 | 1.380", "4.57 | 16.28 | (3.756) | 2.572"]}, "host_crystal": {"primitive_cell_Å": ["3.0570 -3.0570 0.0000", "-3.0570 0.0000 -3.0570", "3.0570 3.0570 0.0000"], "supercell_matrix": [[-3, -6, -3], [-3, 0, 3], [-3, 0, -3]], "nearest_image_Å": 18.3, "means_over_directions_in_r²SCAN": {"optical_permittivity": 7.84, "static_permittivity": 10.5, "mean_longitudinal_optical_phonon_meV": 25}, "masses_of_one_band_and_valley_in_HSE06": {"electron": {"density_of_states": 0.12, "harmonic_mean": 0.12}, "hole": {"density_of_states": 0.73, "harmonic_mean": 0.23}}}, "run_times": ["HSE06 relaxation and search for lower electronic states in our DFT code, 3 runs (216 atoms): 37 to 44 s each on one H100.", "HSE06 in our DFT code: both charges' relaxations, the points of both curves, and the searches for lower electronic states (216 atoms): 343 s on one H100.", "HSE06 relaxation of the perfect supercell, and band edges in the primitive cell, in our DFT code (216 atoms): 14 s on one H100.", "HSE06 electron–phonon couplings with the band edges in our DFT code (216 atoms): 258 s on one H100.", "DD-r²SCAN in our DFT code: both charges' relaxations, the points of both curves, and the searches for lower electronic states (216 atoms): 794 s on one H100.", "DD-r²SCAN relaxation of the perfect supercell, and band edges in the primitive cell, in our DFT code (216 atoms): 34 s on one H100.", "HISS in our DFT code: both charges' relaxations, the points of both curves, and the searches for lower electronic states (216 atoms): 408 s on one H100.", "HISS relaxation of the perfect supercell, and band edges in the primitive cell, in our DFT code (216 atoms): 26 s on one H100.", "r²SCAN in our DFT code: both charges' relaxations, the points of both curves, and the searches for lower electronic states (216 atoms): 4,914 s on 32 vCPUs (AMD EPYC 9755).", "r²SCAN relaxation of the perfect supercell, and band edges in the primitive cell, in our DFT code (216 atoms): 102 s on 32 vCPUs (AMD EPYC 9755)."]}